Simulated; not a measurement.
{"formula": "Zr3Sn2Se8", "space_group": "C2/m", "property": "point defect", "of": {"defect": "N on Se's site", "site": ["Se", "4i", 0.1093, 0, 0.3982]}, "method": {"name": "r²SCAN+rVV10 supercell at one k-point, searched from several starting structures in PBEsol, corrected for its size, and set against HSE06's band edges", "program": "VASP 6.6.1, with our DFT code for the band edges and the permittivity, and pydefect 0.10.1 for the correction", "known_error": "Twenty-four acceptors' levels were 0.26 eV from measured ones on average, and mostly too deep; formation energies were 0.5 eV off for Schottky and Frenkel pairs, nearly all in halides, and a like calculation of neutral oxygen vacancies was 0.8 eV off."}, "notes": ["Only the nearest neighbours are listed, so longer bonds may be left out."], "caution": "Some of these results are doubtful; see the notes after them.", "structure": {"cell": {"a": 14.494, "b": 7.68, "c": 6.749, "beta": 107.25}, "sites": [["Zr", "2a", 0, 0, 0], ["Zr", "4h", 0, 0.2623, 0.5], ["Sn", "4i", 0.2513, 0, 0.8341], ["Se", "4i", 0.1093, 0, 0.3982], ["Se", "4i", 0.3835, 0, 0.5614], ["Se", "8j", 0.1119, 0.2426, 0.9013]], "relaxed_in": "r²SCAN+rVV10", "starting_structure": "a calculated one from the Alexandria database"}, "values": {"host_band_gap_eV": 0.9, "stable_charges": [0, -1], "transition_levels": [{"charges": "0/-1", "above_valence_band_eV": 0.0, "below_conduction_band_eV": 0.9, "kind": "shallow acceptor"}], "formation_energy_with_fermi_level_at_valence_band_top_eV": {"0": 1.26, "-1": 1.26}, "formation_energy_with_fermi_level_in_mid_gap_eV": 0.81, "growth_for_these_energies": {"favours_the_defect": "most", "chemical_potentials_from_elements_at_0_K_eV": {"N": -1.03, "Se": -0.58}, "in_equilibrium_with": ["the phases into which the crystal would decompose, in its place", "N₂ gas at 1000 K and 1 bar", "solid ZrSe₂ from the Materials Project", "solid Zr₂N₂Se from the Materials Project"]}}, "ground_state": {"method": "r²SCAN+rVV10", "program": "our DFT code", "energy_above_hull_meV_per_atom": 82, "magnetic_order": "none"}, "notes_on_the_results": {"notes": ["Charges from +1 to −1 were calculated, in a supercell of 52 atoms whose images lie 10.2 Å apart. There, at one mean-value k-point, away from Γ, VASP relaxed twelve defect structures with PBEsol, and then, with r²SCAN+rVV10, the best at each charge that the defect held. A relaxation stops, often at its first step in the second functional, once it is predicted to gain under 4 meV more in the first or 8 meV in the second, and that gain is counted. One that runs out of steps may have up to 50 meV left. The size correction (after Kumagai and Oba) uses a static permittivity of 35 to 97 by axis. Of three sites it is on the one that is lowest at a charge of −1, by 0.40 and 0.44 eV in PBEsol. Its other charges were started only there, and on another site its levels may differ.", "Aligned by the mean electrostatic potential, HSE06's valence-band top lies 0.14 eV below r²SCAN+rVV10's, and its conduction-band bottom 0.17 eV above r²SCAN+rVV10's, whose gap is 0.59 eV with the supercell's settings. These values leave out spin–orbit coupling, which hardly changes the ground state's gap. Unless it is said below, a deep level stays put while those edges move, so its depth changes by that edge's shift.", "The level (0/−1) is shallow: no deeper state of its hole was found by a search that began in PBEsol, and a hydrogen-like model with a calculated band mass of 0.41 free-electron masses binds it by under 0.01 eV.", "At a charge of −1, it has 3 Zr at 2.04 to 2.11 Å, where Se had 3 Zr at 2.68 to 2.77 Å and 1 Sn at 3.05 Å (of which 1 Sn is now 3.71 Å away), and lies 0.8 Å off the site.", "These energies put the crystal 82 meV per atom above its competing phases of other formulas, so it is taken as level with them, which narrows the chemical potentials' range or fixes them.", "With the Fermi level at the valence-band top, the formation energy is 2.97 eV at a charge of +1. By these runs that charge is never stable, and in a larger cell the defect may not keep it.", "N₂ is taken as no richer than at 1000 K and 1 bar, and all else is at 0 K. No growth is in equilibrium with so unstable a crystal. Its own atoms' chemical potentials are on average 0.08 eV higher than those that are used, and one element's may be many times that, which would shift the formation energies, but not the levels.", "The remaining notes are on the crystal's structure and ground state.", "At its size, the gap in r²SCAN+rVV10 is typically 20 to 40% too narrow, by our tests, and can be under half the real one."]}, "run_times": {"this_property": ["Our DFT code, r²SCAN single point, 2 runs (13 atoms): 13 s (30 k-points) and 20 s (120 k-points) on 4 vCPUs (Intel Xeon).", "Our DFT code, r²SCAN single point with band energies, 2 runs (13 atoms, 72 k-points): 12 s (bands at 37 k-points) and 16 s (bands at 117 k-points) on 16 vCPUs (AMD EPYC).", "Our DFT code, r²SCAN single point with band energies, 2 runs (13 atoms): 17 s (60 k-points, bands at 4 k-points) and 19 s (72 k-points, bands at 17 k-points) on 4 vCPUs.", "Our DFT code, HSE06 single point with band energies (13 atoms, 48 k-points, bands at 3 k-points): 7.1 min on 16 vCPUs (Intel Xeon).", "Our DFT code, r²SCAN DFPT Γ-point phonons, permittivity and Born charges with their ground state (13 atoms, 72 k-points, 252-point k-mesh for the density and further k-points of its own for the field's response): 5.4 min on 16 vCPUs (Intel Xeon).", "pydefect, finite-size charge corrections, 11 runs: 2 to 3 s each on 4 vCPUs (AMD EPYC), summing to 23 s.", "Its runs, timed or not, include those on the perfect crystal, and any on an element, but not those behind its hull of competing phases."]}}